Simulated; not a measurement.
{"formula": "Ag2Al2Te3S", "space_group": "C2", "property": "point defect", "of": {"defect": "F on Te's site", "site": ["Te", "2a", 0, 0.7032, 0]}, "method": {"name": "HSE06 supercell at one k-point, with the atoms held where r²SCAN+rVV10 left them after a search in PBEsol, and corrected for its size", "program": "VASP 6.6.1, with our DFT code for the band gap and the permittivities, and pydefect 0.10.1 for the correction", "known_error": "Twenty donors' levels were 0.13 eV from measured ones on average, but the eight deeper than 0.1 eV were 0.3 off and the worst 1.2."}, "notes": ["Charges from +1 to −1 were calculated, in a supercell of 48 atoms whose images lie 11.5 Å apart. There, at one mean-value k-point, away from Γ, VASP relaxed 13 defect structures with PBEsol, and then, with r²SCAN+rVV10, the best at each charge that the defect held. A relaxation stops, often at its first step in the second functional, once it is predicted to gain under 4 meV more in the first or 8 meV in the second, and that gain is counted. One that runs out of steps may have up to 50 meV left. The size correction (after Kumagai and Oba) uses a static permittivity of 8.9 to 9.5 by axis. Of two sites it is on the one that is lowest at a charge of +1, by 0.23 eV in PBEsol. Its other charges were started only there, and on another site its levels may differ.", "Only the nearest neighbours are listed, so longer bonds may be left out.", "The remaining notes are on the crystal's structure and ground state.", "r²SCAN+rVV10 puts Cu's and Ag's filled d levels too high, so such a compound's gap is typically 0.6 to 1.1 eV too narrow, and can close."], "structure": {"cell": {"a": 12.931, "b": 6.252, "c": 6.12, "beta": 116.75}, "sites": [["Ag", "4c", 0.1121, 0, 0.8313], ["Al", "4c", 0.1183, 0.4647, 0.3849], ["Te", "2a", 0, 0.7032, 0], ["Te", "4c", 0.2476, 0.2207, 0.2635], ["S", "2b", 0, 0.2751, 0.5]], "relaxed_in": "r²SCAN+rVV10", "starting_structure": "a calculated one, made by putting other elements into a structure from the Materials Project or the Crystallography Open Database and relaxing it with the learned potential PET-OMat"}, "values": {"host_band_gap_eV": 2.15, "stable_charges": [1, -1], "transition_levels": [{"charges": "+1/-1", "above_valence_band_eV": 1.36, "below_conduction_band_eV": 0.79}]}, "ground_state": {"method": "r²SCAN+rVV10", "program": "our DFT code", "energy_above_hull_meV_per_atom": 37, "magnetic_order": "none"}, "notes_on_the_results": {"notes": ["VASP then ran HSE06 on three of the defect's structures and on the perfect cell, with the atoms held. Those are the states that were stable in r²SCAN or might become so, and the hybrid hasn't tested any other charge. The valence-band top is the perfect cell's highest level, moved by r²SCAN's step from its k-point to the true top, and the gap of 2.2 eV is HSE06's by our DFT code. These values leave out spin–orbit coupling, which narrows the ground state's gap by 0.09 eV.", "As the Fermi level rises through the gap, the defect's charge goes from +1 to −1. (+1/−1) lies 1.36 eV above the valence-band top and 0.79 eV below the conduction-band bottom. It takes more than one electron at once (negative U), and there the charge 0 lies 0.45 eV higher.", "Counting from the valence-band top, the study from r²SCAN+rVV10's energies, in the same gap, has (+1/−1) at 1.17 eV.", "At a charge of +1, it has 2 Al at 1.87 Å, where Te had 2 Al at 2.62 Å and 2 Ag at 2.82 Å (of which 2 Ag are now 4.15 Å away), and lies 1.1 Å off the site. At a charge of −1, it has 2 Al at 1.77 to 1.95 Å, where Te had 2 Al at 2.62 Å and 2 Ag at 2.82 Å (of which 2 Ag are now 3.10 to 3.27 Å away), and lies 1.7 Å off the site, and one Ag atom has moved 1.4 Å towards the defect's site."]}, "run_times": {"this_property": ["Our DFT code, r²SCAN single point, 2 runs (8 atoms): 8 s (48 k-points) and 11 s (180 k-points) on 4 vCPUs.", "Our DFT code, r²SCAN single point with band energies, 3 runs (8 atoms): from 8 s (48 k-points, bands at 5 k-points) to 20 s (48 k-points, bands at 106 k-points) on 4 vCPUs, summing to 36 s.", "Our DFT code, HSE06 single point with band energies (8 atoms, 50 k-points, bands at 4 k-points): 2.2 min on 16 vCPUs (AMD EPYC).", "Our DFT code, r²SCAN DFPT Γ-point phonons, permittivity and Born charges with their ground state (8 atoms, 72 k-points, further k-points of its own for the field's response): 76 s on 16 vCPUs (Intel Xeon).", "pydefect, finite-size charge corrections, 17 runs: 2 to 3 s each on 4 vCPUs, summing to 37 s.", "Its runs, timed or not, include those on the perfect crystal, and the semilocal search for the defect's structures."]}}